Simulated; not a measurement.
{"formula": "GdTmAg2Te4", "space_group": "Cmm2", "property": "effective masses", "method": {"name": "r²SCAN+rVV10 without spin–orbit coupling or phonons, as the bare bands' conductivity masses, averaged over each edge's carriers at 300 K", "program": "Our DFT code and BoltzTraP2 26.3.1", "known_error": "We have no test on magnets, whose masses depend strongly on the functional."}, "notes": ["A carrier's mass is the harmonic mean over directions.", "The distance to the next band is the least at one k-point, among the states within 0.1 eV of the edge.", "Spin–orbit coupling on its heavy atoms can change the masses markedly.", "Real 4f levels, which are left out, can lie within the gap, and then take the place of a band edge.", "The moments are held in their order, which a real crystal may have lost at 300 K. Another order, even of nearly the same energy, can halve or double a heavy mass.", "The remaining notes are on the crystal's structure and ground state.", "Tm is calculated as trivalent, with its 4f electrons held in the core, so their moment and levels are left out. Its PAW file is pslibrary's, regenerated with an added f projector that was set by agreement with VASP.", "Tm's empty 4f level may really lie below the conduction band, and narrow the gap.", "The ground state leaves out spin–orbit coupling, which may narrow its gap.", "Without spin–orbit coupling, a narrow gap in r²SCAN+rVV10 of a compound of Sb, Te, Hg or Tl can be too wide as well as too narrow.", "r²SCAN+rVV10 can choose the wrong magnetic order, or give one to a crystal that really has none."], "values": {"electron_mass_mₑ": 0.69, "electron_masses_by_direction_mₑ": {"along c": 0.5, "along b": 0.55, "along a": 2.1}, "electron_density_of_states_mass_mₑ": 1.1, "effective_density_of_conduction_states_at_300_K_per_cm3": 2.8e+19, "distance_to_the_next_conduction_band_of_its_spin_eV": 0.06, "hole_mass_mₑ": 0.43, "hole_masses_by_direction_mₑ": {"along c": 0.36, "along b": 0.47, "along a": 0.5}, "hole_density_of_states_mass_mₑ": 0.42, "effective_density_of_valence_states_at_300_K_per_cm3": 6.9e+18, "distance_to_the_next_valence_band_of_its_spin_eV": 0.19}, "structure": {"cell": {"a": 10.039, "b": 10.048, "c": 4.61}, "sites": [["Ag", "4c", 0.25, 0.25, 0], ["Gd", "2a", 0, 0, 0.1954], ["Tm", "2b", 0, 0.5, 0.7971], ["Te", "4d", 0.3007, 0, 0.2837], ["Te", "4e", 0, 0.2063, 0.7077]], "relaxed_in": "r²SCAN+rVV10", "starting_structure": "a calculated one from the Open Quantum Materials Database"}, "ground_state": {"method": "r²SCAN+rVV10", "program": "our DFT code", "energy_above_hull_meV_per_atom": 1, "magnetic_order_without_the_4f_moments_of_Tm": "antiferromagnetic"}, "notes_on_the_results": {"notes": ["The magnetic cell is twice as large as the crystal's primitive cell. That folds the bands, so the next band can be the same one, brought from another wavevector."]}, "run_times": {"this_property": ["Our DFT code, r²SCAN+rVV10 single point with band energies, 7 runs (16 atoms, 90 k-points, spin-polarised): from 21 s (bands at 1 k-point) to 2.8 min (bands at 320 k-points) on 16 vCPUs (AMD EPYC), summing to 11 min.", "BoltzTraP2, band interpolation and Boltzmann transport (16 atoms, 24 bands, 648 irreducible k-points): 22 s on 4 vCPUs (AMD EPYC).", "Together these used 2.9 vCPU-hours."]}}